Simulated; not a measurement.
{"subject": "A step of wet etching: the Si–O bond of Si(OSiH₃)(OH)F–OSiH₃, attacked in water by OH⁻ with N(CH₃)₄⁺, with 3 further water molecules", "context": "The cluster is a free molecule that stands for one site of SiO₂, with no lattice to hold it. The etchant is met in concentrated TMAH. Clusters and etchants are crossed systematically, so this needn't be a workable etch, and one step's rate isn't a film's etch rate.", "cluster_smiles": "O[Si:1](F)(O[SiH3])[O:2][SiH3]", "etchant_smiles": "[OH-:3].C[N+](C)(C)C", "numbered_atoms": "1 is the centre, 2 leaves it, and 3 or an atom like it attacks. Protons on N, O, S and halogens are free to move, so the names are of the starting forms.", "total_charge": 0, "method": {"search": "A learned potential (OrbMol-v2), with a correction for the solvent that we fitted to DFT, searched at random for the complexes, intermediates and saddles, with protons passing directly or by way of the other molecules. It kept only paths on which the named etchant breaks the named bond, though a water may bind the centre too, and which leave the cluster's other bonds whole. So an attack by another of the molecules, on another bond or on a capping group may be faster. Most of that search ran on a quicker network that we taught to copy the potential, which then refined the lowest. All structures are closed shells, so no path by way of radicals, or of the solid's own electrons and holes, was searched.", "structures_and_vibrations": "B3LYP-D4 in PySCF, in a C-PCM continuum of water with SMD's radii (but at least 2 Å for metals), then converged the lowest candidates, followed each saddle downhill to both its ends by relaxations in short steps, and gave the vibrations, by differences of its forces. Its basis is def2-SVP on H to F, and def2-TZVP on heavier atoms without the main groups' f functions, with diffuse functions on N, chalcogens and halogens. Every structure, vibration and energy here is from DFT or beyond. ", "energies": "Final energies are single points by PySCF, in the def2-TZVPD basis with density fitting, in SMD's continuum of water at 25 °C, with SMD18's radii for Br and I and at least 2 Å for each metal. Elements past Kr have def2's scalar-relativistic core potentials, and there is no other relativity, no spin–orbit coupling and no counterpoise correction. The second continuum is C-PCM, with 1.2 times the van der Waals radii (1.32 Å for H, and at least 2.4 Å for metals) and no surface tensions. The values in a vacuum are on the same structures. There most ions with two or more negative charges don't bind their last electrons, which only the basis holds in. CCSD(T) is a composite estimate of its basis limit in a vacuum, with ωB97M-V's solvation energy added: Hartree–Fock in quadruple zeta, MP2's correlation extrapolated from triple and quadruple zeta (both by PySCF), and Psi4's DLPNO-CCSD(T) less its local MP2 in triple zeta, with its normal cut-offs, but for a tight one on pairs and looser ones on triples. The bases are jun-cc-pV(n+d)Z for H, B to F and Al to Cl, cc-pwCVnZ for the d block, and aug-cc-pwCVnZ less its highest diffuse shell for the heavier p block, with core potentials from Cu on. The d block's outer cores and the heavier p block's d shells are correlated, and other cores are frozen. On 14 small reactions of ours, the local approximation was 0.014 eV (0.6% of their mean size) from canonical CCSD(T) on average, and at most 0.04 eV (3%), and bound every complex a little too weakly.", "charges_and_bond_orders": "Charges, Wiberg's bond orders (both in intrinsic atomic orbitals) and frontier levels are ωB97M-V's in SMD. Atoms are numbered by their lines in that point's own structure, and angles are in degrees.", "free_energies": "A free energy adds to each method's energy the zero-point and thermal terms of a rigid rotor and harmonic oscillator, with Grimme's free-rotor entropy for soft modes, at 1 mol/L. Each state is the lowest arrangement that was found for it, with no symmetry number or entropy of conformers, so values are for one bond. Changes of conformer and of hydrogen bonds, the moves of protons away from an intermediate's centre or within the reactants' and products' complexes, and a metal's uptake of water are all taken to be fast.", "barriers_and_rates": "The barrier is the largest rise in free energy along the path, from the separate reactants, their complex, or any intermediate that is reached before that rise's top. B3LYP-D4, with estimated thermal terms, judges which minima off the path are so reached. But where such a minimum seemed deep enough to raise the barrier, and its way in lay within about 30 kJ/mol of that top, ωB97M-V at 25 °C settles it for all methods. Every method's barrier is along the path that is lowest by ωB97M-V, which needn't be its own lowest. Rates are Eyring's, with no tunnelling or recrossing. The continuum is that of pure water at 25 °C at every temperature, which is a rough stand-in for a hot or concentrated bath, and its own entropy is counted in the energy. Bringing molecules together costs a gas's entropy here, so a barrier from the separate reactants probably grows too fast with temperature, by roughly 15 kJ/mol in 100 K, and these rates give no reliable activation energy."}, "known_errors": "These calculations missed their check against measurements, in every method. On 31 measured rates of molecules in water, ωB97M-V's barriers are 13 kJ/mol (17%) off on average, which is over a hundredfold in rate. It orders 49 of 53 clearly different pairs of molecules' rates rightly, but its differences are about as far off as the measured ones are large. Against 19 etch rates of Si, Ge and their compounds, each taken as one site's barrier, it's 27 kJ/mol (30%) off, and orders only 16 of 21 clear pairs rightly, so it doesn't predict selectivities. Its 22 activation energies are 30 kJ/mol (51%) too low on average. No molecule tested an oxidation, fluoride's attack on Si, or any bond of Si or Ge but Si–O, and nothing tested HfO₂, ZrO₂, a low-k film or any III–V compound but AlN. For Si–O bonds, ωB97M-V's barriers are 13 kJ/mol (19%) too high on average for four methylsiloxanes with H₃O⁺ and OH⁻, but 30 (30%) too low against six etch rates of silica. Water's own path also runs in such a bath, so a barrier above water's doesn't mean that this etchant slows the step. In our own tests, three new searches in place of the one, with an earlier and less thorough way of following them up, moved 102 barriers by 4 kJ/mol (6%) on average, 13 of them by over 10, and by at most 26. Converging and vibrating the structures again in a triple-zeta basis on every atom moved 21 smaller cases' barriers by 1.2 kJ/mol (1.4%) on average, and by at most 4. The forces leave out the grid's response. Adding it, on a finer grid, moved 34 structures' free energies by 0.3 kJ/mol on average (0.4% of a typical barrier), and by at most 3.", "separate_reactants": {"about": "The zero of every level is the cluster alone at 1 mol/L, and the etchant together with its waters at 1 mol/L, each in the continuum. That leaves out the coming together of C₄H₁₂N⁺ and OH⁻ from a dilute bath, whose free energy is +6 kJ/mol by ωB97M-V at 1 mol/L, from three waters round each.", "cluster": {"centre": "Si2", "centre's_charge": 2.02, "centre's_neighbours": [{"atoms": "Si2–O6", "group": "O(Si), which leaves", "length_ang": 1.603, "bond_order": 0.75, "charge": -1.02, "hydrogen_bonds_accepted": 0}, {"atoms": "Si2–O1", "group": "OH", "length_ang": 1.622, "bond_order": 0.77, "charge": -0.91, "hydrogen_bonds_accepted": 0, "angle_from_the_leaving_atom": 109}, {"atoms": "Si2–F3", "group": "F", "length_ang": 1.608, "bond_order": 0.62, "charge": -0.58, "hydrogen_bonds_accepted": 0, "angle_from_the_leaving_atom": 107}, {"atoms": "Si2–O4", "group": "O(Si)", "length_ang": 1.606, "bond_order": 0.75, "charge": -1.02, "hydrogen_bonds_accepted": 0, "angle_from_the_leaving_atom": 113}], "highest_filled_eV": -11.228, "lowest_empty_eV": 0.647}, "etchant_with_its_waters": {"molecules": "C₄H₁₂N⁺ + OH⁻ + 3 H₂O", "highest_filled_eV": -9.823}}, "mechanism": "associative: the centre takes a new group, and the bond breaks afterwards", "lowest_path_found": [{"point": "the reactants' complex", "molecules": "Si₃H₆O₃F⁻ + C₄H₁₂N⁺ + 4 H₂O", "free_energy_at_25_C_kJ_per_mol": {"ωB97M-V": -36.4, "PBE0-D3(BJ)": -35.4, "r²SCAN-D4": -36.2, "LC-ωPBE-D3(BJ)": -34.2, "ωB97M-V in C-PCM": -41.1}, "energy_without_thermal_terms_by_ωB97M-V_kJ_per_mol": -103.5, "centre": "Si2", "centre's_charge": 1.94, "centre's_neighbours": [{"atoms": "Si2–O6", "group": "O(Si), which leaves", "length_ang": 1.631, "bond_order": 0.7, "charge": -1.02, "hydrogen_bonds_accepted": 0}, {"atoms": "Si2–O1", "group": "O", "length_ang": 1.572, "bond_order": 0.97, "charge": -1.04, "hydrogen_bonds_accepted": 3, "angle_from_the_leaving_atom": 114}, {"atoms": "Si2–F3", "group": "F", "length_ang": 1.629, "bond_order": 0.6, "charge": -0.6, "hydrogen_bonds_accepted": 0, "angle_from_the_leaving_atom": 105}, {"atoms": "Si2–O4", "group": "O(Si)", "length_ang": 1.633, "bond_order": 0.7, "charge": -1.02, "hydrogen_bonds_accepted": 0, "angle_from_the_leaving_atom": 107}]}, {"point": "saddle 1", "what": "Between the two ends of its descents, Si2–O8 forms, H17 moves from O16 to O1 and H24 moves from O8 to O16.", "unstable_mode_per_cm": "144i", "that_mode_mostly_changes": ["Si2–O8"], "free_energy_at_25_C_kJ_per_mol": {"ωB97M-V": 22.5, "PBE0-D3(BJ)": 26.5, "r²SCAN-D4": 19.2, "LC-ωPBE-D3(BJ)": 28.4, "ωB97M-V in C-PCM": 11.6}, "energy_without_thermal_terms_by_ωB97M-V_kJ_per_mol": -56.3, "centre": "Si2", "centre's_charge": 1.92, "centre's_neighbours": [{"atoms": "Si2–O6", "group": "O(Si), which leaves", "length_ang": 1.641, "bond_order": 0.69, "charge": -1.02, "hydrogen_bonds_accepted": 0}, {"atoms": "Si2–O1", "group": "OH", "length_ang": 1.622, "bond_order": 0.82, "charge": -0.95, "hydrogen_bonds_accepted": 0, "angle_from_the_leaving_atom": 120}, {"atoms": "Si2–F3", "group": "F", "length_ang": 1.664, "bond_order": 0.54, "charge": -0.62, "hydrogen_bonds_accepted": 0, "angle_from_the_leaving_atom": 97}, {"atoms": "Si2–O4", "group": "O(Si)", "length_ang": 1.637, "bond_order": 0.71, "charge": -1.02, "hydrogen_bonds_accepted": 0, "angle_from_the_leaving_atom": 116}, {"atoms": "Si2–O8", "group": "OH₂", "length_ang": 2.258, "bond_order": 0.22, "charge": -0.76, "hydrogen_bonds_accepted": 0, "angle_from_the_leaving_atom": 82}], "other_changing_bonds": [{"atoms": "O1–H17", "length_ang": 1.025, "bond_order": 0.65}, {"atoms": "O16–H17", "length_ang": 1.542, "bond_order": 0.2}]}, {"point": "intermediate 1", "what": "an adduct", "molecules": "Si₃H₈O₄F⁻ + C₄H₁₂N⁺ + 3 H₂O", "free_energy_at_25_C_kJ_per_mol": {"ωB97M-V": -32.1, "PBE0-D3(BJ)": -22.9, "r²SCAN-D4": -25.7, "LC-ωPBE-D3(BJ)": -27.5, "ωB97M-V in C-PCM": -41.5}, "energy_without_thermal_terms_by_ωB97M-V_kJ_per_mol": -118.4, "centre": "Si2", "centre's_charge": 1.89, "centre's_neighbours": [{"atoms": "Si2–O6", "group": "O(Si), which leaves", "length_ang": 1.746, "bond_order": 0.54, "charge": -1.01, "hydrogen_bonds_accepted": 1}, {"atoms": "Si2–O1", "group": "OH", "length_ang": 1.681, "bond_order": 0.69, "charge": -0.87, "hydrogen_bonds_accepted": 1, "angle_from_the_leaving_atom": 90}, {"atoms": "Si2–F3", "group": "F", "length_ang": 1.766, "bond_order": 0.46, "charge": -0.65, "hydrogen_bonds_accepted": 0, "angle_from_the_leaving_atom": 179}, {"atoms": "Si2–O4", "group": "O(Si)", "length_ang": 1.675, "bond_order": 0.65, "charge": -1.01, "hydrogen_bonds_accepted": 0, "angle_from_the_leaving_atom": 91}, {"atoms": "Si2–O16", "group": "OH", "length_ang": 1.685, "bond_order": 0.68, "charge": -0.88, "hydrogen_bonds_accepted": 1, "angle_from_the_leaving_atom": 91}]}, {"point": "saddle 2", "what": "Between the two ends of its descents, Si2–O6 breaks.", "unstable_mode_per_cm": "153i", "that_mode_mostly_changes": ["Si2–O6"], "free_energy_at_25_C_kJ_per_mol": {"ωB97M-V": 0.8, "PBE0-D3(BJ)": 6.4, "r²SCAN-D4": 0.7, "LC-ωPBE-D3(BJ)": 6.3, "ωB97M-V in C-PCM": -2.5}, "energy_without_thermal_terms_by_ωB97M-V_kJ_per_mol": -78.2, "centre": "Si2", "centre's_charge": 1.94, "centre's_neighbours": [{"atoms": "Si2–O6", "group": "O(Si), which leaves", "length_ang": 2.384, "bond_order": 0.2, "charge": -1.03, "hydrogen_bonds_accepted": 2}, {"atoms": "Si2–O1", "group": "OH", "length_ang": 1.629, "bond_order": 0.78, "charge": -0.91, "hydrogen_bonds_accepted": 0, "angle_from_the_leaving_atom": 85}, {"atoms": "Si2–F3", "group": "F", "length_ang": 1.648, "bond_order": 0.56, "charge": -0.62, "hydrogen_bonds_accepted": 0, "angle_from_the_leaving_atom": 175}, {"atoms": "Si2–O4", "group": "O(Si)", "length_ang": 1.632, "bond_order": 0.69, "charge": -1.01, "hydrogen_bonds_accepted": 0, "angle_from_the_leaving_atom": 83}, {"atoms": "Si2–O15", "group": "OH", "length_ang": 1.643, "bond_order": 0.75, "charge": -0.91, "hydrogen_bonds_accepted": 0, "angle_from_the_leaving_atom": 79}]}, {"point": "the products' complex", "molecules": "Si₂H₄O₃F⁻ + C₄H₁₂N⁺ + SiH₄O + 3 H₂O", "free_energy_at_25_C_kJ_per_mol": {"ωB97M-V": -31.7, "PBE0-D3(BJ)": -32.5, "r²SCAN-D4": -34.8, "LC-ωPBE-D3(BJ)": -30.3, "ωB97M-V in C-PCM": -34.6}, "energy_without_thermal_terms_by_ωB97M-V_kJ_per_mol": -105.0, "centre": "Si2", "centre's_charge": 1.93, "centre's_neighbours": [{"atoms": "Si2–O6", "group": "OH(Si), which leaves", "length_ang": 3.581, "bond_order": 0, "charge": -0.95, "hydrogen_bonds_accepted": 0}, {"atoms": "Si2–O1", "group": "OH", "length_ang": 1.631, "bond_order": 0.77, "charge": -0.94, "hydrogen_bonds_accepted": 0}, {"atoms": "Si2–F3", "group": "F", "length_ang": 1.631, "bond_order": 0.59, "charge": -0.6, "hydrogen_bonds_accepted": 0}, {"atoms": "Si2–O4", "group": "O(Si)", "length_ang": 1.636, "bond_order": 0.69, "charge": -1.02, "hydrogen_bonds_accepted": 0}, {"atoms": "Si2–O8", "group": "O", "length_ang": 1.581, "bond_order": 0.94, "charge": -1.03, "hydrogen_bonds_accepted": 3}]}], "barrier": {"at_25_C_kJ_per_mol": {"ωB97M-V": 58.9, "PBE0-D3(BJ)": 61.9, "r²SCAN-D4": 55.5, "LC-ωPBE-D3(BJ)": 62.6, "ωB97M-V in C-PCM": 52.8}, "range_over_the_methods_kJ_per_mol": 9.8, "that_range_as_percent_of_ωB97M-V's_barrier": 17, "by_ωB97M-V_it_runs": "from the reactants' complex to saddle 1", "its_parts_by_ωB97M-V_kJ_per_mol": {"energy_in_a_vacuum": 29.6, "the_continuum": 17.6, "zero_point_energy": 0.9, "thermal_enthalpy": -8.0, "minus_T_times_entropy": 18.8}, "the_same_rise_by_the_structures'_B3LYP-D4_kJ_per_mol": 73.7}, "rates": [{"celsius": 25, "barrier_by_ωB97M-V_kJ_per_mol": 58.9, "log10_of_the_rate_per_second_with_1_mol_per_L_of_etchant_with_its_parts_together": {"ωB97M-V": 2.5, "PBE0-D3(BJ)": 2.0, "r²SCAN-D4": 3.1, "LC-ωPBE-D3(BJ)": 1.8, "ωB97M-V in C-PCM": 3.5}}, {"celsius": 80, "barrier_by_ωB97M-V_kJ_per_mol": 61.3, "log10_of_the_rate_per_second_with_1_mol_per_L_of_etchant_with_its_parts_together": {"ωB97M-V": 3.8, "PBE0-D3(BJ)": 3.4, "r²SCAN-D4": 4.3, "LC-ωPBE-D3(BJ)": 3.3, "ωB97M-V in C-PCM": 4.7}}], "net_reaction": {"about": "That bond's reaction with the neutral reagent, between separate molecules in the continuum with no explicit water, each at 1 mol/L but for water, which is pure. Against eight measured equilibria, ωB97M-V's net reactions are 28 kJ/mol (109%) too favourable for the four in which HF replaces a borate's OH, and 6 (47%) off on average for the rest.", "smiles": "O + O[Si](F)(O[SiH3])O[SiH3] >> O[SiH3] + O[Si](O)(F)O[SiH3]", "free_energy_at_25_C_kJ_per_mol": {"ωB97M-V": 4.1, "PBE0-D3(BJ)": 5.2, "r²SCAN-D4": 3.2, "LC-ωPBE-D3(BJ)": 7.0, "CCSD(T)": 6.6, "ωB97M-V in C-PCM": 4.3}, "energy_without_thermal_terms_by_ωB97M-V_kJ_per_mol": 18.5}, "other_saddles_or_held_points": {"about": "These are the structures' own B3LYP-D4 energies, with no thermal terms, above the reactants' complex. None is on the paths above.", "list": [{"between": ["intermediate 1", "an adduct"], "is_a_saddle": true, "energy_kJ_per_mol": 74.0, "changing_bonds_ang": ["O–H 1.31", "O–H 1.14", "O–H 1.46", "O–H 1.05"]}, {"between": ["the reactants' complex", "an adduct"], "is_a_saddle": true, "energy_kJ_per_mol": 85.4, "changing_bonds_ang": ["Si–O 2.27"]}]}, "starts_in_the_search": 8631, "series": ["Si(OSiH₃)–OSiH₃, with OH or F on the centre, in which what changes is the number of F groups on the centre", "Si(OSiH₃)(OH)F–OSiH₃ with each etchant"], "structures_ang": {"the separate cluster": ["O -0.036 1.935 1.683", "Si -0.696 0.693 0.876", "F -2.232 0.541 1.327", "O 0.033 -0.699 1.204", "Si 0.593 -2.206 0.819", "O -0.705 1.048 -0.687", "Si 0.006 1.162 -2.175", "H 0.151 1.854 2.631", "H -0.295 -3.216 1.436", "H 1.966 -2.336 1.355", "H 0.599 -2.362 -0.654", "H 0.377 2.574 -2.418", "H -0.974 0.709 -3.186", "H 1.213 0.304 -2.208"], "the reactants' complex": ["O -0.796 -1.963 -0.208", "Si -1.974 -1.149 -0.857", "F -3.087 -2.158 -1.486", "O -2.816 -0.207 0.177", "Si -3.327 0.062 1.716", "O -1.524 -0.205 -2.109", "Si -1.863 1.105 -3.044", "O 0.148 -1.493 2.226", "C 2.481 2.136 1.152", "N 1.414 1.958 0.115", "C 1.682 0.705 -0.663", "C 1.415 3.135 -0.813", "C 0.079 1.853 0.789", "O 1.509 -2.581 -1.356", "O -1.036 -4.538 0.524", "O 2.610 -2.470 1.245", "H -0.296 -2.128 2.807", "H -3.232 -1.181 2.520", "H -2.495 1.118 2.338", "H -4.738 0.514 1.666", "H -2.352 2.221 -2.199", "H -0.616 1.510 -3.731", "H -2.897 0.757 -4.048", "H -0.257 -1.646 1.323", "H 3.452 2.197 0.645", "H 2.279 3.060 1.706", "H 2.457 1.272 1.826", "H 0.880 0.570 -1.396", "H 1.703 -0.138 0.033", "H 2.650 0.809 -1.167", "H 0.637 2.982 -1.570", "H 2.400 3.204 -1.288", "H 1.207 4.039 -0.229", "H -0.694 1.761 0.019", "H 0.083 0.967 1.432", "H -0.084 2.760 1.382", "H 1.410 -3.488 -1.682", "H 0.611 -2.342 -0.983", "H -0.183 -4.733 0.939", "H -0.964 -3.586 0.247", "H 2.324 -2.554 0.308", "H 1.801 -2.136 1.693"], "saddle 1": ["O -2.082 -0.597 0.091", "Si -2.153 0.973 0.493", "F -2.637 0.750 2.069", "O -3.441 1.875 0.038", "Si -3.956 2.747 -1.262", "O -0.772 1.799 0.809", "Si -0.028 2.541 2.073", "O -1.503 1.350 -1.636", "C 1.921 -0.456 0.526", "N 1.667 -1.788 1.165", "C 1.163 -2.748 0.130", "C 2.943 -2.310 1.754", "C 0.640 -1.637 2.247", "O 1.220 -0.600 -2.954", "O 1.188 1.967 -2.009", "O -1.234 -1.126 -2.267", "H -1.775 -0.885 -0.844", "H -5.236 3.372 -0.840", "H -3.008 3.827 -1.619", "H -4.227 1.887 -2.437", "H -0.880 3.633 2.608", "H 1.242 3.109 1.566", "H 0.268 1.579 3.161", "H -1.424 0.428 -2.057", "H 2.664 -0.586 -0.268", "H 0.980 -0.084 0.110", "H 2.298 0.230 1.293", "H 1.928 -2.852 -0.649", "H 0.975 -3.714 0.614", "H 0.239 -2.345 -0.298", "H 2.741 -3.287 2.210", "H 3.682 -2.408 0.950", "H 3.293 -1.599 2.511", "H -0.287 -1.269 1.795", "H 1.017 -0.921 2.987", "H 0.478 -2.618 2.709", "H 0.256 -0.860 -2.751", "H 1.293 -0.614 -3.919", "H 1.296 1.040 -2.346", "H 1.696 1.998 -1.184", "H -0.586 1.708 -1.667", "H -1.857 -1.506 -2.902"], "intermediate 1": ["O -0.776 -0.486 -1.736", "Si 0.876 -0.199 -1.854", "F 0.544 0.929 -3.171", "O 1.590 1.046 -0.991", "Si 1.943 2.617 -1.319", "O 1.181 -1.330 -0.559", "Si 2.367 -1.252 0.573", "O -2.360 -2.521 -0.715", "C -2.345 1.879 2.955", "N -1.453 1.433 1.837", "C -0.082 2.005 2.029", "C -1.371 -0.064 1.828", "C -2.012 1.912 0.530", "O 1.807 -3.874 -2.983", "O 0.133 -3.853 -0.678", "O 1.842 -1.094 -2.905", "H -1.287 0.012 -2.389", "H 2.651 3.152 -0.130", "H 0.718 3.425 -1.536", "H 2.834 2.749 -2.499", "H 2.070 -0.285 1.656", "H 2.461 -2.603 1.187", "H 3.690 -0.918 -0.015", "H -1.652 -3.189 -0.615", "H -3.342 1.450 2.797", "H -1.921 1.523 3.901", "H -2.394 2.974 2.946", "H -0.154 3.099 2.012", "H 0.555 1.646 1.215", "H 0.307 1.661 2.994", "H -0.961 -0.394 2.790", "H -2.379 -0.467 1.682", "H -0.716 -0.373 1.007", "H -1.355 1.568 -0.275", "H -2.056 3.007 0.552", "H -3.016 1.489 0.406", "H 1.857 -2.891 -2.981", "H 1.233 -4.063 -2.212", "H 0.454 -4.324 0.106", "H 0.493 -2.932 -0.595", "H -1.855 -1.746 -1.049", "H 1.881 -0.719 -3.796"], "saddle 2": ["O -1.157 1.198 -1.232", "Si -0.658 2.337 -0.179", "F -0.103 3.418 -1.293", "O 0.729 2.023 0.621", "Si 2.207 2.593 1.056", "O -1.582 0.905 1.488", "Si -0.764 0.704 2.873", "O -4.827 -1.440 0.334", "C 2.332 -0.124 -1.895", "N 1.885 -1.452 -1.361", "C 3.009 -2.437 -1.471", "C 0.712 -1.940 -2.158", "C 1.487 -1.305 0.077", "O -2.145 -1.096 -0.037", "O -1.731 3.356 0.534", "O -4.312 1.030 1.713", "H -1.501 0.340 -0.899", "H 2.863 1.560 1.889", "H 2.063 3.846 1.835", "H 3.035 2.858 -0.146", "H 0.415 -0.201 2.742", "H -1.640 0.094 3.920", "H -0.261 1.989 3.444", "H -5.266 -1.316 -0.520", "H 2.621 -0.251 -2.945", "H 1.499 0.582 -1.811", "H 3.187 0.219 -1.302", "H 3.856 -2.063 -0.883", "H 3.288 -2.531 -2.527", "H 2.667 -3.401 -1.077", "H 0.393 -2.906 -1.749", "H 1.024 -2.051 -3.203", "H -0.095 -1.205 -2.074", "H 2.355 -0.953 0.644", "H 1.156 -2.282 0.448", "H 0.675 -0.576 0.141", "H -3.859 -1.419 0.130", "H -1.488 -1.803 0.035", "H -3.325 0.993 1.645", "H -2.214 2.914 1.251", "H -1.919 -0.423 0.686", "H -4.609 0.215 1.258"], "the products' complex": ["O -2.545 -0.059 -1.177", "Si -1.590 1.254 -1.017", "F -2.411 2.437 -1.782", "O -0.251 1.057 -1.936", "Si 0.375 0.901 -3.446", "O 1.282 2.149 0.924", "Si 2.091 2.871 -0.312", "O -1.226 1.680 0.460", "C 0.027 -2.636 -0.498", "N 1.070 -2.108 0.441", "C 1.874 -3.250 0.986", "C 0.408 -1.377 1.570", "C 1.971 -1.167 -0.300", "O -3.136 -1.498 1.016", "O -2.293 0.545 2.594", "O -1.788 4.182 1.294", "H -2.755 -0.611 -0.376", "H 1.526 -0.027 -3.387", "H 0.830 2.224 -3.937", "H -0.651 0.362 -4.374", "H 3.231 3.615 0.280", "H 1.219 3.820 -1.052", "H 2.640 1.889 -1.284", "H 0.307 1.928 0.759", "H -0.623 -3.324 0.056", "H -0.555 -1.794 -0.886", "H 0.531 -3.162 -1.317", "H 2.343 -3.777 0.147", "H 2.638 -2.846 1.660", "H 1.200 -3.921 1.530", "H -0.152 -0.532 1.158", "H 1.186 -1.019 2.254", "H -0.267 -2.070 2.085", "H 1.362 -0.352 -0.701", "H 2.718 -0.776 0.401", "H 2.458 -1.718 -1.112", "H -2.867 -0.826 1.694", "H -2.498 -2.221 1.113", "H -3.013 1.115 2.904", "H -1.899 1.019 1.803", "H -1.182 4.757 0.804", "H -1.584 3.267 0.963"]}, "run_times": ["search by a learned potential (OrbMol-v2) plus a model of solvation (42 atoms): 974 s on 32 vCPUs (AMD EPYC).", "convergence of saddles, with the descents to their ends, by B3LYP-D4 in C-PCM water, in PySCF, 4 runs (42 atoms): 1,865 to 3,460 s each on 16 vCPUs (AMD EPYC).", "relaxation of the lowest candidates by B3LYP-D4 in C-PCM water, in PySCF, 3 runs (42 atoms): 1,057 to 1,364 s each on 16 vCPUs (AMD EPYC).", "vibrations by B3LYP-D4 in C-PCM water, in PySCF, 10 runs (42 atoms): 1,048 to 2,053 s each on 32 vCPUs (AMD EPYC, Intel Xeon).", "def2-TZVPD single points in PySCF, in four functionals in SMD water, and in ωB97M-V also in C-PCM and a vacuum, 7 runs (42 atoms): 836 to 1,078 s each on 16 vCPUs (AMD EPYC).", "search by a learned potential (OrbMol-v2) plus a model of solvation, 3 runs (11 to 28 atoms): 97 to 2,044 s each on 16 vCPUs (AMD EPYC).", "relaxation of the lowest candidates by B3LYP-D4 in C-PCM water, in PySCF, 4 runs (3 to 14 atoms): 17 to 327 s each on 4 vCPUs (AMD EPYC).", "vibrations by B3LYP-D4 in C-PCM water, in PySCF, 2 runs (14 to 28 atoms): 130 to 659 s each on 16 vCPUs (AMD EPYC).", "relaxation of the lowest candidates by B3LYP-D4 in C-PCM water, in PySCF (28 atoms): 419 s on 8 vCPUs (AMD EPYC).", "search by a learned potential (OrbMol-v2) plus a model of solvation, 2 runs (3 to 6 atoms): 10 to 18 s each on 4 vCPUs (AMD EPYC).", "vibrations by B3LYP-D4 in C-PCM water, in PySCF, 3 runs (3 to 11 atoms): 7 to 245 s each on 4 vCPUs (AMD EPYC).", "def2-TZVPD single points in PySCF, in four functionals in SMD water, and in ωB97M-V also in C-PCM and a vacuum, 5 runs (3 to 28 atoms): 18 to 758 s each on 4 vCPUs (AMD EPYC)."]}